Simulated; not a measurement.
{"formula": "Ba2CuTeO6", "space_group": "C2/m", "property": "the optical frequencies, with the atoms that move in each", "method": {"name": "lattice dynamics at Γ, starting from the crystal as relaxed in SCAN", "program": "VASP 6.6.1", "run_in": "SCAN", "as_run": ["VASP calculated the vibrations at Γ from displacements in SCAN, for the relaxed crystal, in its magnetic order and averaged over that order's domains."], "in_general": "The harmonic frequencies at the zone centre of the primitive cell are calculated in the ground state's own method and magnetic order, for a metal or an insulator. They leave out the longitudinal shift, anharmonicity and the rest of the zone, so they can't show that a crystal is stable. Against 15 or more crystals' measurements, r²SCAN's and HSE06's highest frequency was typically 2 or 3% off, more if soft. Our DFT code gives the force constants, or VASP the forces on displaced atoms, from which our own scripts take them. The scripts impose the crystal's symmetry and the acoustic sum rule, and find the modes."}, "notes": ["VASP calculated the vibrations at Γ from displacements in SCAN, for the relaxed crystal, in its magnetic order and averaged over that order's domains."], "caution": "Some of these results are doubtful; see the notes after them.", "structure": {"cell": {"a": 10.26, "b": 5.714, "c": 10.137, "beta": 107.92}, "sites": [["Ba", "4i", 0.1289, 0, 0.3772], ["Ba", "4i", 0.2846, 0, 0.8532], ["Cu", "4i", 0.4063, 0, 0.2157], ["Te", "2a", 0, 0, 0], ["Te", "2d", 0, 0.5, 0.5], ["O", "4i", 0.1798, 0, 0.1304], ["O", "4i", 0.3625, 0, 0.5931], ["O", "8j", 0.0575, 0.2418, 0.8944], ["O", "8j", 0.102, 0.2718, 0.6336]], "relaxed_in": "SCAN", "starting_structure": "a calculated one from the Open Quantum Materials Database"}, "values": {"lowest_optical_vibration_at_Γ_in_cm⁻¹": 10, "highest_vibration_at_Γ_without_the_longitudinal_shift_in_cm⁻¹": 703}, "notes_on_the_results": {"notes": ["Optical vibrations at Γ in cm⁻¹, each with the element that has the largest share of its kinetic energy: 10 (84% O), 48 (53% O), 64 (45% Ba), 68 (57% Ba), 70 (93% O), 85 (93% Ba), 87 (80% Ba), 89 (83% Ba), 95 (76% Ba), 102 (72% Ba), 116 (99% Ba), 117 (42% Ba), 121 (90% Ba), 125 (61% Ba), 127 (59% Ba), 138 (46% Ba), 140 (51% Cu), 146 (62% O), 147 (35% Te), 152 (80% Cu), 168 (99% O), 195 (63% Te), 196 (72% O), 198 (71% O), 222 (75% O), 243 (89% O), 249 (73% O), 249 (66% Cu), 257 (78% O), 258 (70% Cu), 277 (57% O), 313 (94% O), 329 (57% O), 347 (59% O), 347 (100% O), 352 (91% O), 357 (53% O), 364 (100% O), 386 (99% O), 390 (71% O), 391 (100% O), 391 (76% O), 402 (99% O), 449 (85% O), 483 (95% O), 560 (98% O), 574 (100% O), 587 (100% O), 588 (86% O), 589 (100% O), 611 (87% O), 612 (93% O), 632 (88% O), 647 (92% O), 670 (100% O), 701 (99% O), 703 (87% O). In a polar crystal these are the transverse frequencies.", "The lowest frequency is too near zero to tell whether the crystal would distort, since for such a vibration a real one under 20 cm⁻¹ can't be told from an imaginary one.", "Each element's frequency in cm⁻¹, if one of its atoms moved in every primitive cell, all in step, with the other atoms held, as a root mean square over sites and directions: Ba 104, Cu 222, Te 308 and O 426. The root mean square of all the frequencies at Γ, with the three acoustic ones as zero, is 354 cm⁻¹."], "on_the_method": {"caveats": ["The lowest frequency is too near zero to tell whether the crystal would distort, since for such a vibration a real one under 20 cm⁻¹ can't be told from an imaginary one."]}}, "run_times": {"this_calculation": ["VASP, SCAN forces in one displaced cell for Γ phonons, 66 runs (40 atoms, 48 k-points, spin-polarised): 36 min to 1.7 h each on 16 vCPUs, summing to 62 h."]}}